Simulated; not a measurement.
{"formula": "CsAlP2S7", "space_group": "C2", "property": "electric field gradients and quadrupole couplings", "method": {"name": "r²SCAN+rVV10", "program": "dft", "known_error": "In our tests on 74 crystals, 83 quadrupole couplings of various elements lay typically 10% from the measured ones, and within 25% four times in five, though small ones can be far off."}, "notes": ["The gradients are for atoms at rest. Vzz is the tensor's principal value of largest size. A coupling is the size of eQVzz/h, for the isotope's tabulated quadrupole moment Q (Stone, IAEA, INDC(NDS)-0833, 2021). A site's number counts its element's sites in the structure's order.", "The remaining notes are on the crystal's structure and ground state.", "The gap in r²SCAN+rVV10 is typically 20 to 30% too narrow, by our tests."], "values": {"sites": {"Cs": {"Vzz_1e21_V_per_m2": 7.2, "asymmetry": 0.47, "isotope": "133Cs", "quadrupole_coupling_size_MHz": 0.597, "highest_NQR_line_MHz": 0.125}, "Al": {"Vzz_1e21_V_per_m2": -0.67, "asymmetry": 0.25, "Vzz_axis": "at 24° to its shortest bond (to S)", "isotope": "27Al", "quadrupole_coupling_size_MHz": 2.39, "highest_NQR_line_MHz": 0.707}, "P": {"Vzz_1e21_V_per_m2": 3.16, "asymmetry": 0.2}, "S1": {"Vzz_1e21_V_per_m2": -20.2, "asymmetry": 0.64, "isotope": "33S", "quadrupole_coupling_size_MHz": 34.0, "highest_NQR_line_MHz": 18.1}, "S2": {"Vzz_1e21_V_per_m2": 18.8, "asymmetry": 0.39, "isotope": "33S", "quadrupole_coupling_size_MHz": 31.6, "highest_NQR_line_MHz": 16.2}, "S3": {"Vzz_1e21_V_per_m2": 18.3, "asymmetry": 0.39, "isotope": "33S", "quadrupole_coupling_size_MHz": 30.6, "highest_NQR_line_MHz": 15.7}, "S4": {"Vzz_1e21_V_per_m2": 18.8, "asymmetry": 0.39, "isotope": "33S", "quadrupole_coupling_size_MHz": 31.5, "highest_NQR_line_MHz": 16.1}}}, "structure": {"cell": {"a": 8.589, "b": 9.543, "c": 6.723, "beta": 97.31}, "sites": [["Cs", "2a", 0, 0, 0], ["Al", "2b", 0, 0.5884, 0.5], ["P", "4c", 0.2006, 0.239, 0.5737], ["S", "2b", 0, 0.1062, 0.5], ["S", "4c", 0.1389, 0.4125, 0.7166], ["S", "4c", 0.1596, 0.6158, 0.233], ["S", "4c", 0.1842, 0.7603, 0.6681]], "relaxed_in": "r²SCAN+rVV10", "starting_structure": "a calculated one from the Open Quantum Materials Database"}, "ground_state": {"method": "r²SCAN+rVV10", "program": "dft", "energy_above_hull_meV_per_atom": 0, "magnetic_order": "none"}, "notes_on_the_results": {"notes": ["By Löwdin's projections, Al's p orbital along the axis of Vzz holds 0.57 electrons, and the two across it 0.56 each on average. These counts move charge from anions to cations, so they compare only between sites with like neighbours, and to about 0.03 electron. In our tests an imbalance of under 0.2 electron followed the gradient poorly."]}, "run_times": {"this_property": ["r²SCAN+rVV10 single point with electric field gradients (11 atoms, 150 k-points): 9 s on 16 vCPUs (AMD EPYC).", "r²SCAN+rVV10 single point (11 atoms, 150 k-points): 19 s on 16 vCPUs (Intel Xeon).", "Together these used 7.5 vCPU-minutes."]}}